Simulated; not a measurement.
{"formula": "C14H18BrNO4S", "space_group": "P2_1", "property": "orbital make-up of the electronic states", "method": {"name": "r²SCAN+rVV10, with Löwdin's projections of the states", "program": "our DFT code", "known_error": "In our tests on 61 crystals, our DFT code and VASP agreed within 0.05 eV on a centre and 1 point on a share nine times in ten, but another choice of orbitals often changes a share by 10 to 60% of itself, and typically moves a centre by 0.1 eV, or by 0.3 for an early metal's d and 0.7 for a metal's p."}, "notes": ["Our DFT code projects the states on free atoms' orbitals, made orthogonal by Löwdin's method, and our own script averages over energy, so counts and shares are approximate.", "A shell's centre is the mean energy of the middle 80% of its filled states, over all its element's atoms, and its marks are the means around their 10% and 90% points. Its count includes its share of the bonds, so a formally empty shell has one too.", "Energies are from the valence-band top, and states are counted down to −12 eV. A shell may have gaps between its marks, so its centre is a mean and needn't be a level. Weight in a distant band can pull a mark far out, and the centre too.", "The shares of the highest filled and the lowest empty state are means over any states that are degenerate with them. Those within 0.3 eV can differ, since a flatter band nearby can outweigh that state.", "The rest of the states lies in shells that aren't named, such as most elements' outer s, or in no orbital, as between the atoms.", "These states are calculated without spin–orbit coupling, which would split Br 4p.", "The remaining notes are on the crystal's structure and ground state.", "In a crystal of molecules, the gap in r²SCAN+rVV10 was typically 35 to 45% narrower than by G₀W₀ in our tests."], "caution": "Some of these results are doubtful; see the notes after them.", "structure": {"cell": {"a": 6.459, "b": 14.882, "c": 7.934, "beta": 96.68}, "sites": [["C", "2a", 0.0408, 0, 0.4133], ["C", "2a", 0.0163, 0.4725, 0.8895], ["C", "2a", 0.1108, 0.0013, 0.253], ["C", "2a", 0.0672, 0.755, 0.4518], ["C", "2a", 0.1812, 0.0276, 0.5681], ["C", "2a", 0.1043, 0.7503, 0.6447], ["C", "2a", 0.1627, 0.4714, 0.5725], ["C", "2a", 0.2169, 0.4433, 0.871], ["C", "2a", 0.2651, 0.2462, 0.9646], ["C", "2a", 0.2924, 0.443, 0.7137], ["C", "2a", 0.3226, 0.7758, 0.719], ["C", "2a", 0.3307, 0.6723, 0.9777], ["C", "2a", 0.3579, 0.7676, 0.9122], ["C", "2a", 0.4715, 0.6593, 0.1403], ["H", "2a", 0.0001, 0.7974, 0.7003], ["H", "2a", 0.04, 0.9718, -0.0126], ["H", "2a", 0.0994, 0.2537, 0.5913], ["H", "2a", 0.17, 0.0998, 0.5909], ["H", "2a", 0.065, 0.6835, 0.6889], ["H", "2a", 0.1394, 0.9941, 0.6816], ["H", "2a", 0.1297, 0.8168, 0.4034], ["H", "2a", 0.1394, 0.6984, 0.3936], ["H", "2a", 0.1683, 0.6628, 0.9986], ["H", "2a", 0.2672, 0.0241, 0.2389], ["H", "2a", 0.2179, 0.4695, 0.4488], ["H", "2a", 0.3443, 0.0129, 0.555], ["H", "2a", 0.2431, 0.8115, 0.9611], ["H", "2a", 0.3602, 0.8435, 0.6795], ["H", "2a", 0.3715, 0.6228, 0.8854], ["H", "2a", 0.4493, 0.4198, 0.702], ["H", "2a", 0.4431, 0.7088, 0.2368], ["H", "2a", 0.4624, 0.5921, 0.1922], ["O", "2a", 0.0855, 0.2677, 0.9709], ["O", "2a", 0.275, 0.4224, 0.1989], ["O", "2a", 0.3138, 0.1686, 0.8951], ["O", "2a", 0.4178, 0.9537, 0.9503], ["N", "2a", 0.4331, 0.3018, 0.0185], ["S", "2a", 0.3819, 0.4112, 0.0513], ["Br", "2a", 0.4637, 0.2024, 0.3818]], "relaxed_in": "r²SCAN+rVV10", "starting_structure": "a measured one from the Crystallography Open Database"}, "values": {"filled_shells": {"C 2p": {"electrons_per_atom": 2.8, "centre_eV": -4.13, "lower_mark_eV": -8.4, "upper_mark_eV": -0.9}, "H 1s": {"electrons_per_atom": 0.7, "centre_eV": -4.45, "lower_mark_eV": -9.2, "upper_mark_eV": -1.8}, "O 2p": {"electrons_per_atom": 4.6, "centre_eV": -3.13, "lower_mark_eV": -6.9, "upper_mark_eV": -0.8}, "N 2p": {"electrons_per_atom": 3.7, "centre_eV": -4.71, "lower_mark_eV": -10.7, "upper_mark_eV": -0.4}, "S 3p": {"electrons_per_atom": 1.6, "centre_eV": -6.89, "lower_mark_eV": -10.2, "upper_mark_eV": -3.8}, "Br 4p": {"electrons_per_atom": 5.2, "centre_eV": -0.99, "lower_mark_eV": -3.9, "upper_mark_eV": -0.3}}, "shares_within_0.3_eV_of_the_valence_band_top_percent": {"C 2p": 62, "Br 4p": 17, "O 2p": 10, "N 2p": 6, "H 1s": 4, "the rest": 1}, "shares_within_0.3_eV_of_the_conduction_band_bottom_percent": {"C 2p": 75, "S 3p": 6, "O 2p": 4, "H 1s": 4, "N 2p": 1, "the rest": 9}, "shares_of_the_highest_filled_state_percent": {"C 2p": 68, "O 2p": 14, "H 1s": 6, "N 2p": 6, "Br 4p": 5, "the rest": 1}, "shares_of_the_lowest_empty_state_percent": {"C 2p": 75, "S 3p": 6, "H 1s": 4, "O 2p": 4, "N 2p": 1, "Br 4p": 1, "the rest": 9}}, "ground_state": {"method": "r²SCAN+rVV10", "program": "our DFT code", "energy_above_hull_meV_per_atom": 213, "magnetic_order": "none"}, "notes_on_the_results": {"notes": ["What a shell has below the lowest energy that is counted, as in the 2s bands of N, O and F, is left out, so its count can be short. That limit may run through a band here, so the marks and centres of N 2p and S 3p may depend on it."]}, "run_times": {"this_property": ["Our DFT code, r²SCAN+rVV10 single point with density of states (78 atoms, 48 k-points, 252-point k-mesh for the density of states): 6.5 min on 16 vCPUs (Intel Xeon)."]}}